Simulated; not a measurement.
{"material": "amorphous Al₇₆Ti₂₄ oxide", "nominal_atomic_percent": {"Al": 29.01, "O": 61.83, "Ti": 9.16}, "how_its_cells_were_made": "The learned potential PET-MAD-S 1.6 cooled 6 melts of about 99 atoms (starting temperature 3200 to 3300 K) at 70 to 74 K/ps, with its pressure corrected to DFT's, to 45% of their starting temperature, and then to 300 K in a few ps. VASP, in r²SCAN+rVV10 without spin, then relaxed each glass's atoms and volume at 0 K. Springs kept the hot anions from pairing. So fast a quench leaves more disorder than a real glass has, and the composition may really crystallise or unmix.", "cell": "Number 4 of 6. One cell's values scatter about the glass's.", "atoms_in_the_cell": {"Al": 28, "O": 60, "Ti": 9}, "structure": {"method": "A learned potential's quench, last relaxed in r²SCAN+rVV10 by our DFT code.", "cubic_cell_side_angstrom": 10.09, "positions_angstrom": {"Al": [[2.43, 5.43, 2.9], [9.73, 1.79, 0.93], [0.32, 7.7, 4.11], [2.4, 8.98, 3.72], [3.55, 6.59, 0.25], [4.51, 7.97, 6.79], [8.13, 9.85, 4.98], [6.19, 5.4, 6.14], [1.83, 4.15, 10.02], [5.93, 6.93, 1.51], [7.12, 7.58, 4.08], [5.48, 4.77, 3.61], [2.74, 1.03, 9.96], [9.03, 2.29, 5.24], [7.83, 0.98, 7.91], [0.38, 4.6, 5.21], [8.98, 6.35, 6.55], [4.39, 1.26, 7.03], [0.41, 9.28, 1.12], [4.99, 10.03, 4.67], [7.43, 3.19, 0.15], [9.3, 3.49, 8.16], [6.1, 2.29, 4.16], [6.47, 6.61, 8.84], [4.74, 4.19, 8.92], [4.93, 9.46, 1.98], [3.17, 6.16, 5.29], [5.41, 9.78, 8.91]], "O": [[1.06, 0.64, 0.34], [4.97, 1.61, 5.33], [9.97, 6.28, 5.0], [9.5, 4.69, 6.84], [1.14, 4.4, 3.47], [4.38, 7.78, 1.29], [3.06, 5.09, 8.83], [3.09, 2.78, 0.11], [3.15, 2.86, 2.72], [8.76, 8.39, 4.06], [8.24, 9.58, 6.79], [5.69, 3.11, 10.07], [0.26, 7.33, 7.36], [6.64, 8.48, 2.34], [8.98, 3.81, 4.28], [3.82, 5.13, 3.9], [6.07, 0.94, 7.84], [1.34, 8.74, 5.2], [2.58, 5.43, 1.19], [4.24, 9.57, 6.26], [4.13, 3.09, 7.58], [2.9, 7.24, 6.77], [8.24, 4.54, 9.38], [9.65, 8.12, 0.07], [5.71, 3.33, 2.68], [7.26, 7.14, 0.33], [0.47, 3.44, 0.86], [3.8, 0.39, 8.71], [0.56, 9.91, 7.71], [2.56, 1.48, 6.71], [5.45, 8.05, 8.3], [7.45, 6.5, 5.59], [1.05, 3.24, 8.4], [8.14, 6.91, 8.14], [8.56, 2.32, 6.97], [6.14, 4.04, 5.06], [0.26, 1.96, 2.75], [5.2, 5.8, 0.06], [5.93, 5.18, 7.86], [2.29, 0.66, 4.18], [8.97, 0.12, 1.47], [9.76, 0.64, 5.17], [0.64, 5.61, 9.41], [0.89, 2.81, 5.48], [8.6, 2.06, 9.39], [4.11, 8.94, 3.56], [5.99, 9.86, 0.47], [1.05, 8.64, 2.58], [6.35, 6.17, 3.06], [2.1, 4.91, 6.08], [8.23, 2.89, 1.68], [5.43, 0.94, 2.94], [4.91, 6.57, 5.71], [7.61, 1.46, 4.55], [7.93, 9.67, 9.12], [3.67, 0.53, 1.3], [9.21, 5.69, 1.74], [6.48, 9.07, 4.86], [2.18, 6.92, 3.89], [2.47, 7.64, 9.4]], "Ti": [[1.23, 0.28, 6.04], [4.45, 2.27, 1.66], [9.29, 8.74, 8.09], [7.69, 9.08, 0.8], [1.83, 6.62, 8.13], [9.14, 6.15, 10.06], [1.69, 2.3, 3.7], [2.32, 3.28, 7.08], [9.51, 3.99, 2.47]]}}, "density": {"method": "The volume that VASP's r²SCAN+rVV10 gave after the learned potential's quench.", "known_error": "It was 4% from the measured density (root mean square) in 45 oxide glasses and dense films.", "g_per_cm3": 3.47}, "thermal_conductivity": {"method": "Calculated by the harmonic theory of Allen and Feldman, in r²SCAN+rVV10 without spin, by our plane-wave PAW DFT code. That relaxed the cell's atoms again at its volume, to 0.003 eV/Å, and found its force constants by perturbation theory, at 500 eV and Γ. They were interpolated to 4×4×4 wavevectors, with the long-ranged forces of the Born charges. A mode's diffusivity sums its couplings to the others by the heat flux, and we gave that sum's delta function a Gaussian's standard deviation of 1.5 meV, which is four spacings of the lower half of the modes. The modes have Bose–Einstein statistics, and the structure is frozen at every temperature. Anharmonicity, the long free paths of sound waves, any electrons' heat and a film's interfaces are left out.", "known_error": "It usually reads low, and it failed its check on films. For about 55 bulk oxide glasses at room temperature, it gave a median 0.8 of the measured value, and 0.65 to 1.1 for eight in ten. About a quarter of those were measured as diffusivities, which we multiplied by our own heat capacities. For 19 oxide and nitride films the median was 0.8 too, but that range was 0.5 to 1.6, and it predicted the changes between one laboratory's films no better than assuming none. In–Zn and In–Ga–Zn oxides read 0.45 to 0.75, and no oxide of Hf or Zr could be checked. Other temperatures are nearly unchecked, and the cold values can be much lower still, as Si₃N₄'s was at 100 K.", "at_300_k_w_per_m_k": 1.43, "along_x_y_and_z_at_300_k_w_per_m_k": [1.4, 1.44, 1.44], "by_temperature_w_per_m_k": {"100 K": 0.533, "150 K": 0.854, "200 K": 1.1, "250 K": 1.29, "300 K": 1.43, "400 K": 1.6, "500 K": 1.7, "600 K": 1.77}}, "dielectric_response": {"method": "Perturbation theory in r²SCAN+rVV10 by our DFT code, on a shifted 2×2×2 mesh, with the ions' part from the harmonic modes at Γ. One soft mode can dominate that part in a cell.", "known_error": "These weren't themselves checked against measurements. In 356 oxide cells both constants were a median 2% above those of a method in VASP, whose static constant erred by about 25% against measured oxides. That one was 1.6 to 1.8 times too high for five of nine films with much La or Zr, and only 0.4 to 0.6 of the four highest measured constants, those of Nb₂O₅, SrTa₂O₆, LaLuO₃ and a bismuth borate.", "electronic_dielectric_constant": 3.52, "static_dielectric_constant": 13.1, "mean_born_charges_e": {"Al": 2.93, "O": -2.03, "Ti": 4.38}}, "run_times": ["r²SCAN+rVV10 relaxation, perturbation theory with a field and Allen–Feldman sums in our DFT code (97 atoms): 363 s on 16 vCPUs (AMD EPYC)."]}